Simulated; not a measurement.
{"formula": "RbBi(SCN)4", "space_group": "P2_12_12", "property": "infrared spectrum", "method": {"name": "r²SCAN, from the harmonic vibrations at Γ and the Born charges", "program": "dft", "known_error": "In our tests of r²SCAN on 200 measured infrared and Raman lines of 41 crystals, half of the frequencies were within 1.6% and nine in ten within 7%, soft ones worst, but no intensity was compared with a measurement."}, "notes": ["By symmetry, the optical modes are 20A, seen in Raman spectra alone; and 19B1 + 21B2 + 21B3, seen in both Raman and infrared spectra.", "Only a few kinds of bond are examined in naming a mode's motion, so it may also stretch others.", "The lines are at their harmonic, transverse frequencies. Stability away from Γ wasn't calculated. Intensities are areas, averaged over directions and for a mole of the formula as it's written. A relative one has the largest as 100, and is null where symmetry forbids the line. Brackets give the direction of the field that is absorbed. Only the main shares of the kinetic energy are given.", "The values leave out spin–orbit coupling.", "The remaining notes are on the crystal's structure and ground state.", "Without spin–orbit coupling, the gap in r²SCAN of a compound of Pb, Bi or Po can be far wider than the real one, as it is in PbTe and Bi₂Te₃.", "With spin–orbit coupling a gap in r²SCAN is usually too narrow, so it needn't be nearer the real one than the gap without."], "caution": "The crystal's structure or ground state is in some doubt; see the notes after the results.", "structure": {"cell": {"a": 7.886, "b": 11.153, "c": 6.583}, "sites": [["Rb", "2a", 0, 0, 0.1547], ["Bi", "2b", 0, 0.5, 0.5347], ["C", "4c", 0.0427, 0.3657, 0.9444], ["C", "4c", 0.196, 0.7562, 0.614], ["N", "4c", 0.1263, 0.4001, 0.8056], ["N", "4c", 0.2161, 0.6516, 0.598], ["S", "4c", 0.0744, 0.6796, 0.1275], ["S", "4c", 0.1645, 0.8987, 0.6387]], "relaxed_in": "r²SCAN", "starting_structure": "a measured one from the Crystallography Open Database"}, "values": {"infrared_active_lines": 61, "strongest_line_cm-1": 2051, "its_intensity_km_per_mol": 5219, "total_intensity_km_per_mol": 12674, "highest_polar_longitudinal_frequency_cm-1": 2107, "lines": [{"frequency_cm-1": 30, "symmetry": "A", "relative_intensity": null, "raman_active": true, "kinetic_energy": "Bi 49%, Rb 26%"}, {"frequency_cm-1": 35, "symmetry": "B2 (∥ b)", "relative_intensity": 0, "raman_active": true, "kinetic_energy": "Bi 45%, Rb 38%"}, {"frequency_cm-1": 42, "symmetry": "B3 (∥ a)", "relative_intensity": 0, "raman_active": true, "kinetic_energy": "Rb 67%, S 17%"}, {"frequency_cm-1": 48, "symmetry": "B2 (∥ b)", "relative_intensity": 0, "raman_active": true, "kinetic_energy": "Rb 48%, S 22%, Bi 19%"}, {"frequency_cm-1": 50, "symmetry": "B1 (∥ c)", "relative_intensity": 0, "raman_active": true, "kinetic_energy": "Rb 72%, Bi 21%"}, {"frequency_cm-1": 51, "symmetry": "A", "relative_intensity": null, "raman_active": true, "kinetic_energy": "Rb 67%, Bi 26%"}, {"frequency_cm-1": 60, "symmetry": "B3 (∥ a)", "relative_intensity": 2, "raman_active": true, "kinetic_energy": "S 38%, Bi 19%, Rb 16%", "motion": "shifts SCN groups"}, {"frequency_cm-1": 61, "symmetry": "B2 (∥ b)", "relative_intensity": 0, "raman_active": true, "kinetic_energy": "S 47%, Rb 23%", "motion": "shifts SCN groups"}, {"frequency_cm-1": 62, "symmetry": "B3 (∥ a)", "relative_intensity": 1, "raman_active": true, "kinetic_energy": "Bi 53%, S 23%"}, {"frequency_cm-1": 66, "symmetry": "A", "relative_intensity": null, "raman_active": true, "kinetic_energy": "S 68%, N 16%", "motion": "shifts SCN groups"}, {"frequency_cm-1": 68, "symmetry": "B3 (∥ a)", "relative_intensity": 0, "raman_active": true, "kinetic_energy": "Rb 76%"}, {"frequency_cm-1": 68, "symmetry": "B2 (∥ b)", "relative_intensity": 0, "raman_active": true, "kinetic_energy": "S 66%", "motion": "shifts SCN groups"}, {"frequency_cm-1": 73, "symmetry": "B2 (∥ b)", "relative_intensity": 0, "raman_active": true, "kinetic_energy": "Rb 56%, Bi 17%"}, {"frequency_cm-1": 76, "symmetry": "B1 (∥ c)", "relative_intensity": 2, "raman_active": true, "kinetic_energy": "S 80%", "motion": "shifts SCN groups"}, {"frequency_cm-1": 77, "symmetry": "B3 (∥ a)", "relative_intensity": 0, "raman_active": true, "kinetic_energy": "S 54%, Bi 28%"}, {"frequency_cm-1": 80, "symmetry": "B1 (∥ c)", "relative_intensity": 2, "raman_active": true, "kinetic_energy": "S 71%", "motion": "shifts SCN groups"}, {"frequency_cm-1": 89, "symmetry": "A", "relative_intensity": null, "raman_active": true, "kinetic_energy": "S 83%", "motion": "shifts SCN groups"}, {"frequency_cm-1": 89, "symmetry": "B2 (∥ b)", "relative_intensity": 1, "raman_active": true, "kinetic_energy": "S 49%, Bi 18%, N 17%"}, {"frequency_cm-1": 93, "symmetry": "A", "relative_intensity": null, "raman_active": true, "kinetic_energy": "S 70%, N 17%", "motion": "shifts SCN groups"}, {"frequency_cm-1": 94, "symmetry": "B3 (∥ a)", "relative_intensity": 0, "raman_active": true, "kinetic_energy": "S 78%", "motion": "shifts SCN groups"}, {"frequency_cm-1": 102, "symmetry": "B2 (∥ b)", "relative_intensity": 3, "raman_active": true, "kinetic_energy": "S 64%", "motion": "shifts SCN groups"}, {"frequency_cm-1": 107, "symmetry": "B1 (∥ c)", "relative_intensity": 0, "raman_active": true, "kinetic_energy": "S 50%, N 33%, C 16%", "motion": "shifts SCN groups"}, {"frequency_cm-1": 109, "symmetry": "A", "relative_intensity": null, "raman_active": true, "kinetic_energy": "S 73%", "motion": "shifts SCN groups"}, {"frequency_cm-1": 110, "symmetry": "B3 (∥ a)", "relative_intensity": 0, "raman_active": true, "kinetic_energy": "S 44%, N 31%, C 17%", "motion": "shifts SCN groups"}, {"frequency_cm-1": 115, "symmetry": "B3 (∥ a)", "relative_intensity": 0, "raman_active": true, "kinetic_energy": "N 42%, S 41%, C 15%", "motion": "shifts SCN groups"}, {"frequency_cm-1": 120, "symmetry": "B1 (∥ c)", "relative_intensity": 0, "raman_active": true, "kinetic_energy": "S 81%", "motion": "shifts SCN groups"}, {"frequency_cm-1": 122, "symmetry": "B2 (∥ b)", "relative_intensity": 0, "raman_active": true, "kinetic_energy": "S 72%", "motion": "shifts SCN groups"}, {"frequency_cm-1": 122, "symmetry": "A", "relative_intensity": null, "raman_active": true, "kinetic_energy": "S 74%", "motion": "shifts SCN groups"}, {"frequency_cm-1": 127, "symmetry": "B3 (∥ a)", "relative_intensity": 0, "raman_active": true, "kinetic_energy": "S 77%", "motion": "shifts SCN groups"}, {"frequency_cm-1": 127, "symmetry": "B1 (∥ c)", "relative_intensity": 1, "raman_active": true, "kinetic_energy": "S 75%", "motion": "shifts SCN groups"}, {"frequency_cm-1": 128, "symmetry": "B2 (∥ b)", "relative_intensity": 0, "raman_active": true, "kinetic_energy": "S 53%, N 39%", "motion": "turns SCN groups"}, {"frequency_cm-1": 138, "symmetry": "B3 (∥ a)", "relative_intensity": 0, "raman_active": true, "kinetic_energy": "S 58%, N 23%", "motion": "shifts SCN groups"}, {"frequency_cm-1": 142, "symmetry": "B2 (∥ b)", "relative_intensity": 0, "raman_active": true, "kinetic_energy": "S 60%, N 18%", "motion": "shifts SCN groups"}, {"frequency_cm-1": 147, "symmetry": "A", "relative_intensity": null, "raman_active": true, "kinetic_energy": "S 63%, N 19%, C 17%", "motion": "shifts SCN groups"}, {"frequency_cm-1": 153, "symmetry": "B1 (∥ c)", "relative_intensity": 0, "raman_active": true, "kinetic_energy": "S 57%, N 26%, C 17%", "motion": "shifts SCN groups"}, {"frequency_cm-1": 163, "symmetry": "B1 (∥ c)", "relative_intensity": 1, "raman_active": true, "kinetic_energy": "N 63%, S 21%", "motion": "turns SCN groups"}, {"frequency_cm-1": 167, "symmetry": "A", "relative_intensity": null, "raman_active": true, "kinetic_energy": "N 66%, S 16%", "motion": "turns SCN groups"}, {"frequency_cm-1": 174, "symmetry": "B2 (∥ b)", "relative_intensity": 3, "raman_active": true, "kinetic_energy": "N 64%, C 17%", "motion": "turns SCN groups"}, {"frequency_cm-1": 182, "symmetry": "B3 (∥ a)", "relative_intensity": 1, "raman_active": true, "kinetic_energy": "N 57%, S 17%", "motion": "turns SCN groups"}, {"frequency_cm-1": 192, "symmetry": "A", "relative_intensity": null, "raman_active": true, "kinetic_energy": "N 68%, S 16%, C 15%", "motion": "turns SCN groups"}, {"frequency_cm-1": 195, "symmetry": "B3 (∥ a)", "relative_intensity": 1, "raman_active": true, "kinetic_energy": "N 69%, S 16%", "motion": "turns SCN groups"}, {"frequency_cm-1": 197, "symmetry": "B1 (∥ c)", "relative_intensity": 0, "raman_active": true, "kinetic_energy": "N 63%, S 20%, C 16%", "motion": "turns SCN groups"}, {"frequency_cm-1": 207, "symmetry": "B2 (∥ b)", "relative_intensity": 1, "raman_active": true, "kinetic_energy": "N 63%, C 18%", "motion": "turns SCN groups"}, {"frequency_cm-1": 259, "symmetry": "B1 (∥ c)", "relative_intensity": 0, "raman_active": true, "kinetic_energy": "N 63%, C 25%", "motion": "turns SCN groups"}, {"frequency_cm-1": 260, "symmetry": "A", "relative_intensity": null, "raman_active": true, "kinetic_energy": "N 66%, C 23%", "motion": "turns SCN groups"}, {"frequency_cm-1": 267, "symmetry": "B2 (∥ b)", "relative_intensity": 3, "raman_active": true, "kinetic_energy": "N 65%, C 26%", "motion": "turns SCN groups"}, {"frequency_cm-1": 282, "symmetry": "B3 (∥ a)", "relative_intensity": 0, "raman_active": true, "kinetic_energy": "N 58%, C 28%", "motion": "turns SCN groups"}, {"frequency_cm-1": 308, "symmetry": "B1 (∥ c)", "relative_intensity": 5, "raman_active": true, "kinetic_energy": "N 63%, C 30%", "motion": "turns SCN groups"}, {"frequency_cm-1": 312, "symmetry": "A", "relative_intensity": null, "raman_active": true, "kinetic_energy": "N 61%, C 29%", "motion": "turns SCN groups"}, {"frequency_cm-1": 478, "symmetry": "B2 (∥ b)", "relative_intensity": 0, "raman_active": true, "kinetic_energy": "C 74%, N 20%", "motion": "bends SCN groups"}, {"frequency_cm-1": 480, "symmetry": "B3 (∥ a)", "relative_intensity": 0, "raman_active": true, "kinetic_energy": "C 73%, N 21%", "motion": "bends SCN groups"}, {"frequency_cm-1": 481, "symmetry": "A", "relative_intensity": null, "raman_active": true, "kinetic_energy": "C 74%, N 20%", "motion": "bends SCN groups"}, {"frequency_cm-1": 483, "symmetry": "B1 (∥ c)", "relative_intensity": 0, "raman_active": true, "kinetic_energy": "C 73%, N 22%", "motion": "bends SCN groups"}, {"frequency_cm-1": 490, "symmetry": "B3 (∥ a)", "relative_intensity": 0, "raman_active": true, "kinetic_energy": "C 75%, N 20%", "motion": "bends SCN groups"}, {"frequency_cm-1": 492, "symmetry": "B2 (∥ b)", "relative_intensity": 0, "raman_active": true, "kinetic_energy": "C 73%, N 21%", "motion": "bends SCN groups"}, {"frequency_cm-1": 498, "symmetry": "A", "relative_intensity": null, "raman_active": true, "kinetic_energy": "C 76%, N 19%", "motion": "bends SCN groups"}, {"frequency_cm-1": 499, "symmetry": "B1 (∥ c)", "relative_intensity": 0, "raman_active": true, "kinetic_energy": "C 76%, N 19%", "motion": "bends SCN groups"}, {"frequency_cm-1": 505, "symmetry": "B3 (∥ a)", "relative_intensity": 0, "raman_active": true, "kinetic_energy": "C 70%, N 25%", "motion": "bends SCN groups"}, {"frequency_cm-1": 505, "symmetry": "B2 (∥ b)", "relative_intensity": 0, "raman_active": true, "kinetic_energy": "C 70%, N 24%", "motion": "bends SCN groups"}, {"frequency_cm-1": 513, "symmetry": "A", "relative_intensity": null, "raman_active": true, "kinetic_energy": "C 67%, N 28%", "motion": "bends SCN groups"}, {"frequency_cm-1": 516, "symmetry": "B1 (∥ c)", "relative_intensity": 0, "raman_active": true, "kinetic_energy": "C 67%, N 28%", "motion": "bends SCN groups"}, {"frequency_cm-1": 535, "symmetry": "B2 (∥ b)", "relative_intensity": 0, "raman_active": true, "kinetic_energy": "C 65%, N 31%", "motion": "bends SCN groups"}, {"frequency_cm-1": 537, "symmetry": "B3 (∥ a)", "relative_intensity": 0, "raman_active": true, "kinetic_energy": "C 63%, N 33%", "motion": "bends SCN groups"}, {"frequency_cm-1": 538, "symmetry": "A", "relative_intensity": null, "raman_active": true, "kinetic_energy": "C 63%, N 34%", "motion": "bends SCN groups"}, {"frequency_cm-1": 538, "symmetry": "B1 (∥ c)", "relative_intensity": 0, "raman_active": true, "kinetic_energy": "C 64%, N 33%", "motion": "bends SCN groups"}, {"frequency_cm-1": 820, "symmetry": "B3 (∥ a)", "relative_intensity": 0, "raman_active": true, "kinetic_energy": "S 41%, N 40%, C 19%", "motion": "stretches C–S"}, {"frequency_cm-1": 821, "symmetry": "B1 (∥ c)", "relative_intensity": 0, "raman_active": true, "kinetic_energy": "S 41%, N 40%, C 19%", "motion": "stretches C–S"}, {"frequency_cm-1": 822, "symmetry": "B2 (∥ b)", "relative_intensity": 0, "raman_active": true, "kinetic_energy": "S 41%, N 40%, C 19%", "motion": "stretches C–S"}, {"frequency_cm-1": 823, "symmetry": "A", "relative_intensity": null, "raman_active": true, "kinetic_energy": "S 41%, N 40%, C 19%", "motion": "stretches C–S"}, {"frequency_cm-1": 851, "symmetry": "B2 (∥ b)", "relative_intensity": 0, "raman_active": true, "kinetic_energy": "N 42%, S 41%, C 18%", "motion": "stretches C–S"}, {"frequency_cm-1": 852, "symmetry": "B3 (∥ a)", "relative_intensity": 0, "raman_active": true, "kinetic_energy": "N 41%, S 40%, C 18%", "motion": "stretches C–S"}, {"frequency_cm-1": 853, "symmetry": "B1 (∥ c)", "relative_intensity": 0, "raman_active": true, "kinetic_energy": "N 42%, S 40%, C 18%", "motion": "stretches C–S"}, {"frequency_cm-1": 853, "symmetry": "A", "relative_intensity": null, "raman_active": true, "kinetic_energy": "N 42%, S 40%, C 18%", "motion": "stretches C–S"}, {"frequency_cm-1": 2007, "symmetry": "A", "relative_intensity": null, "raman_active": true, "kinetic_energy": "C 63%, N 36%", "motion": "stretches C–N"}, {"frequency_cm-1": 2008, "symmetry": "B3 (∥ a)", "relative_intensity": 8, "raman_active": true, "kinetic_energy": "C 63%, N 36%", "motion": "stretches C–N"}, {"frequency_cm-1": 2015, "symmetry": "B2 (∥ b)", "relative_intensity": 12, "raman_active": true, "kinetic_energy": "C 63%, N 36%", "motion": "stretches C–N"}, {"frequency_cm-1": 2016, "symmetry": "B1 (∥ c)", "relative_intensity": 79, "raman_active": true, "kinetic_energy": "C 63%, N 36%", "motion": "stretches C–N"}, {"frequency_cm-1": 2048, "symmetry": "B3 (∥ a)", "relative_intensity": 5, "raman_active": true, "kinetic_energy": "C 62%, N 38%", "motion": "stretches C–N"}, {"frequency_cm-1": 2051, "symmetry": "B2 (∥ b)", "relative_intensity": 100, "raman_active": true, "kinetic_energy": "C 62%, N 38%", "motion": "stretches C–N"}, {"frequency_cm-1": 2062, "symmetry": "A", "relative_intensity": null, "raman_active": true, "kinetic_energy": "C 62%, N 38%", "motion": "stretches C–N"}, {"frequency_cm-1": 2105, "symmetry": "B1 (∥ c)", "relative_intensity": 2, "raman_active": true, "kinetic_energy": "C 62%, N 38%", "motion": "stretches C–N"}]}, "ground_state": {"method": "r²SCAN", "program": "dft", "energy_above_hull_meV_per_atom": 250, "magnetic_order": "none"}, "notes_on_the_results": {"notes": ["The Born charges, as means over directions and each element's atoms, are 1.36 for Rb, 5.47 for Bi, 1.19 for C, −1.90 for N and −1.00 for S. A line's dipole needn't follow from the mean Born charges, since their principal values run from 4.33 to 6.24 for Bi, from −0.57 to 4.17 for C, from −4.31 to −0.52 for N and from −2.42 to −0.11 for S.", "The remaining notes are on the crystal's structure and ground state.", "The crystal's relaxation moved far from the starting structure."]}, "run_times": {"this_property": ["r²SCAN DFPT Γ-point phonons, permittivity and Born charges with their ground state (28 atoms, 18 k-points, further k-points of its own for the field's response): 96 s on 16 vCPUs (Intel Xeon).", "r²SCAN DFPT Γ-point phonons with their ground state (28 atoms, 72 k-points): 5.7 min on 16 vCPUs (Intel Xeon).", "Together these used 1.9 vCPU-hours."]}}